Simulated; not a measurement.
{"title": "Diffusion of Pt through TiN, by N vacancies", "series": ["Guests in TiN, on the N site", "Pt in conducting nitrides, on a non-metal's site"], "method": "Plane-wave PAW DFT in our DFT code, in a neutral periodic cell of the ideal crystal, of fixed size, at 0 K, with no zero-point energy or spin–orbit coupling. The learned potential PET-OMat-S 1.0 proposed starting structures, and gives none of the values. r²SCAN relaxed them with quicker settings: a 2×2×2 k-mesh, a smearing of 0.2 eV, coarser grids, larger cores for a host's late metals, and plane waves that fade out around 390 eV. r²SCAN's energies are single points at those structures, on a 6×6×6 mesh (interpolated from a coarser one) with that cutoff at 570 eV and a search for lower electronic and magnetic states, and are extrapolated from a smearing of 0.1 eV to none. PBEsol, RPBE and optB86b-vdW gave single points on the coarse mesh, with spin only where r²SCAN has moments and with those structures stretched to each one's own lattice, and take r²SCAN's correction for the mesh.", "search": "The potential found 3 forms and tried 24 paths between them. r²SCAN then made 4 relaxations, screened the saddles that could matter by single points, and made 3 climbing-image elastic bands, from bent starts. No saddle's vibrations were calculated. The search allows one vacancy, within 5.4 Å of the guest, and at most one host atom on a wrong site, so it leaves out clusters of vacancies. This is diffusion through the perfect lattice, while in a real film grain boundaries are often much faster.", "definitions": "The migration barrier is the highest saddle of the lowest path found on which the guest can travel without end, over the defect's lowest form. The pair has to travel as a whole, so the vacancy must also get round the guest, or leave it and come back. A binding energy is positive where the two attract. The activation energies are the highest saddle over the lone guest on its site, with and without the cost of making the vacancy, and hold at low temperature while few guests are paired. But where a vacancy costs less than the binding energy, most guests on these sites are paired in equilibrium, so the one with equilibrium vacancies counts from the pair, and equals the migration barrier. Clusters aren't allowed for. A guest that prefers another sort of site has to pay that difference too. A removed host atom goes to a reservoir at either of two limits. Each is where the host meets that pure element (hexagonal close-packed Ti; N₂ gas) or, if that comes first, where the other element's vacancies cost nothing. Each method has its own limits, which are named as in r²SCAN. These are outer bounds, which ignore antisites, the host's other compounds and any that the guest would form. A relaxation volume is by how much the defect would swell a free crystal, and directions are on the conventional cell's three axes.", "known_errors": "Against measurements, the main method's activation energies with equilibrium vacancies, taken at a pure element's chemical potential or midway between the two and not at these records' narrower limits, were 51% off on average (2.25 eV, and at worst 101% too high, for Mo in MoSi₂) for 10 cases in TiC, ZrC, NbC, NiAl, MoSi₂, TiSi₂, CoSi₂ and TiN, and 9 were too high. That misses our mark for the values. The other functionals erred alike. The cell's size and the search's limits explain a part. The rest, which wasn't tested, is probably that real samples are off stoichiometry, and diffuse by clusters of defects or along boundaries. So diffusion in a real film may be many decades faster. The barrier wasn't checked apart from the other terms. In tests, a final mesh 1.6 times as dense moved 9 barriers by 0.01 eV on average (0.4% of their size, and 0.03 eV at most), and 21 vacancies' formation energies by 0.03 eV on average (1.4% of their size, and 0.13 eV at most). Cells of twice the size moved 14 barriers by 0.09 eV on average (3.0% of their size, and 0.39 eV at most), and 12 vacancies' formation energies by 0.07 eV on average (2.3% of their size, and 0.29 eV at most). VASP in our DFT code's place moved 7 barriers by 0.01 eV on average (0.3% of their size, and 0.02 eV at most), and 4 vacancies' formation energies by 0.01 eV on average (0.3% of their size, and 0.02 eV at most). The search can miss a lower path or form. Of 53 routes that a test searched again, twice as hard and with other potentials, 4 ended with a saddle or a resting form over 0.1 eV lower, and 2 with one that much higher, by up to 23% of the barrier. Binding energies are less sure in proportion. The denser mesh moved 7 of them by 0.03 eV on average (9% of their size, and 0.06 eV at most), and the larger cells moved 10 by 0.04 eV (10%, and 0.14 eV at most).", "host": {"name": "TiN", "structure": "rock salt", "space_group": "Fm-3m (225)", "r²SCAN lattice constants, Å": [4.232, 4.232, 4.232], "r²SCAN bulk modulus, GPa": 296, "supercell": "128 sites, at least 11.97 Å from their images", "formation energy, eV per atom": {"r²SCAN": -1.95, "PBEsol": -1.93, "RPBE": -1.52, "optB86b-vdW": -1.94}, "r²SCAN mean Bader charges, e": {"Ti": 1.83, "N": -1.83}, "r²SCAN chemical potentials, in eV from the pure elements'": {"Ti-rich (where N vacancies cost nothing)": {"Ti": -0.89, "N": -3.01}, "N-rich (where Ti vacancies cost nothing)": {"Ti": -3.1, "N": -0.8}}}, "values": {"migration barrier, eV": {"r²SCAN": 3.5, "PBEsol": 3.46, "RPBE": 3.07, "optB86b-vdW": 3.42}, "vacancy's formation energy, eV": {"against pure N": {"r²SCAN": 3.01, "PBEsol": 2.77, "RPBE": 2.05, "optB86b-vdW": 2.93}, "Ti-rich (where N vacancies cost nothing)": {"r²SCAN": 0.0, "PBEsol": 0.0, "RPBE": 0.0, "optB86b-vdW": 0.0}, "N-rich (where Ti vacancies cost nothing)": {"r²SCAN": 2.22, "PBEsol": 2.54, "RPBE": 1.76, "optB86b-vdW": 2.52}}, "activation energy with equilibrium vacancies, eV": {"Ti-rich (where N vacancies cost nothing)": {"r²SCAN": 3.5, "PBEsol": 3.46, "RPBE": 3.07, "optB86b-vdW": 3.42}, "N-rich (where Ti vacancies cost nothing)": {"r²SCAN": 5.67, "PBEsol": 5.95, "RPBE": 4.79, "optB86b-vdW": 5.89}}, "binding energy of the lowest pair, eV": {"r²SCAN": 0.05, "PBEsol": 0.05, "RPBE": 0.05, "optB86b-vdW": 0.04}, "activation energy at a fixed concentration of vacancies, eV": {"r²SCAN": 3.45, "PBEsol": 3.41, "RPBE": 3.03, "optB86b-vdW": 3.37}, "r²SCAN binding energy of a pair 5.18 Å apart, eV": 0.05, "the path's highest hop that moves the guest": {"in which": "the guest moves 2.69 Å", "its top over the lowest pair, eV": {"r²SCAN": 1.82, "PBEsol": 1.84, "RPBE": 1.63, "optB86b-vdW": 1.87}}, "directions": "That barrier is for travel in all three dimensions.", "agreement": "r²SCAN, PBEsol, RPBE and optB86b-vdW put the migration barrier from 3.07 to 3.50 eV, a spread of 12% of r²SCAN's value."}, "rates": {"about": "Each is log₁₀ of a rate in s⁻¹, as ν exp(−E/kT) with that functional's energy. ν is 12 THz, the frequency in a sine-shaped well of the limiting hop's r²SCAN height, length and mass. That leaves out the entropy and the number of equivalent hops, which can add two or more decades, and an error of 0.1 eV is 0.75 decades at 400 °C.", "one pair's passages over the highest saddle": {"100 °C": {"r²SCAN": -34.2, "PBEsol": -33.7, "RPBE": -28.4, "optB86b-vdW": -33.1}, "400 °C": {"r²SCAN": -13.1, "PBEsol": -12.9, "RPBE": -9.9, "optB86b-vdW": -12.5}, "800 °C": {"r²SCAN": -3.4, "PBEsol": -3.2, "RPBE": -1.4, "optB86b-vdW": -3.0}}}, "the lowest form, in r²SCAN": {"form": "The guest is on a site of N, 0.01 Å from its centre. Empty site: N (5.2 Å from the guest).", "guest's nearest atoms' distances, Å": {"Ti": [2.36, 2.36, 2.37, 2.37, 2.37, 2.37], "N": [3.01, 3.02, 3.02, 3.02, 3.02, 3.03, 3.03, 3.03, 3.03, 3.03, 3.03, 3.03]}, "guest's moment, μB": 0.0, "relaxation volume, Å³": 15.9, "atoms around the guest (x y z from it, Å)": "Ti -2.36 0.01 0.00; Ti 0.01 -2.36 0.00; Ti 0.02 0.02 -2.37; Ti 0.00 2.37 0.00; Ti 2.37 0.00 0.00; Ti 0.03 0.02 2.37; N -2.13 -2.13 0.00; N -2.13 0.01 2.14; N 0.01 -2.13 2.14; N -2.13 0.00 -2.14; N 0.00 -2.13 -2.14; N -2.13 2.15 0.00; N 2.14 2.14 -0.01; N 2.15 -2.13 0.00; N 0.02 2.14 2.14; N 2.14 0.01 2.14; N 0.00 2.15 -2.14; N 2.15 0.00 -2.14"}, "the highest saddle, in r²SCAN": {"on a hop in which": "an atom of N moves 2.96 Å", "that atom's nearest atoms' distances, Å": {"Ti": [1.81, 1.82, 2.05, 2.26]}, "guest's nearest atoms' distances, Å": {"Ti": [2.32, 2.32, 2.36, 2.37, 2.43, 2.46], "N": [2.94, 2.94, 2.96, 2.96, 3.0]}, "guest's Bader charge, e": -1.42, "guest's Bader volume, Å³": 19.5, "guest's moment, μB": 0.0, "relaxation volume, Å³": 22.3, "atoms around the guest (x y z from it, Å)": "Ti 0.03 2.32 -0.07; Ti -0.02 -0.31 2.30; Ti -2.36 -0.15 -0.11; Ti 2.36 -0.19 -0.15; Ti -0.01 -0.15 -2.42; Ti 0.00 -2.46 -0.15; N 2.22 1.92 -0.18; N -2.14 2.02 -0.09; N 2.14 -0.22 2.04; N -2.14 -0.15 2.05; N 0.00 2.01 -2.23; N -0.01 -2.30 2.05; N -2.14 -0.14 -2.23; N 2.14 -0.14 -2.25; N 2.12 -2.29 -0.12; N -2.15 -2.27 -0.11; N -0.01 -2.26 -2.23"}, "path": {"about": "Energies here are r²SCAN's with the quicker settings, over form A, which is the lowest with the final ones. These hops can be repeated without end, and each round advances the guest by 1.5 Å along [1 -1 0] on average.", "forms": {"A": {"energy, eV": 0.0, "form": "The guest is on a site of N, 0.01 Å from its centre. Empty site: N (5.2 Å from the guest)."}, "B": {"energy, eV": 0.05, "form": "The guest is on a site of N, 0.15 Å from its centre. Empty site: N (2.8 Å from the guest)."}}, "hops": [{"from": "A", "to": "B", "in which": "an atom of N moves 2.96 Å", "top, eV": 3.52}, {"from": "B", "to": "B", "in which": "the guest moves 2.69 Å", "top, eV": 1.84}, {"from": "B", "to": "A", "in which": "an atom of N moves 2.96 Å", "top, eV": 3.52}]}, "run_times": ["r²SCAN relaxation of the perfect supercell, in our DFT code (128 atoms): 56 s on 16 vCPUs (AMD EPYC).", "r²SCAN single points at the full cutoff, on the fine mesh with a search for lower electronic states, and on the coarse mesh, in our DFT code, 8 runs (127 to 128 atoms): 399 to 1,085 s each on 32 vCPUs (AMD EPYC, Intel Xeon).", "single points in PBEsol, RPBE, optB86b-vdW, in our DFT code, 4 runs (127 to 128 atoms): 239 to 3,695 s each on 8 vCPUs (Intel Xeon).", "relaxations of a reference crystal or molecule in each functional, in our DFT code, 8 runs (1 to 2 atoms): 7 to 26 s each on 8 vCPUs (AMD EPYC).", "a search for forms and paths with the learned potential PET-OMat-S 1.0, which only proposes structures (127 atoms): 298 s on 8 vCPUs (Intel Xeon).", "a stretch of the search for the lowest path, which is many r²SCAN relaxations and elastic bands, in our DFT code (127 atoms): 2,370 s on 16 vCPUs (Intel Xeon).", "a search for single sites' forms with the learned potential PET-OMat-S 1.0, which only proposes structures, 2 runs (127 to 128 atoms): 59 to 340 s each on 4 vCPUs (AMD EPYC, Intel Xeon).", "r²SCAN relaxations of one site, in our DFT code, 2 runs (127 to 128 atoms): 56 to 165 s each on 8 vCPUs (AMD EPYC, Intel Xeon)."]}